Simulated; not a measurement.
{"property": "hyperfine couplings of a paramagnetic defect, as ESR and ENDOR would see them", "host": "bulk hexagonal BN", "formula": "BN", "defect": "Mg on a site of B next to O on a site of N", "symbol": "Mg_B–O_N", "charge": -1, "spin_S": "1/2", "method": "Every coupling is calculated by DFT, and not measured, in the plane-wave PAW program VASP 6.6.1 (a patched build), with the tensors as in Szász, Hornos, Marsman and Gali (Phys. Rev. B 88, 075202). Each is under its method's name: the screened hybrid HSE06; DD-PBE0, an unscreened hybrid with a share of 1/ε∞ = 0.262 of exact exchange (with ε∞ from r²SCAN in our DFT code); the meta-GGA r²SCAN; or the GGA PBEsol. With less exact exchange a trapped carrier tends to spread further. The cell has 168 sites, on the measured lattice (Wyckoff, Crystal Structures, volume 1, 1963), with the Γ point alone, a cutoff of 405 eV and the PAW files B, Mg_pv, N and O. The starting structure and the spin came from an earlier search over sites, shapes and spins, in r²SCAN and HSE06 in our DFT code. HSE06 relaxed it at that spin, aiming at forces under 0.05 eV/Å. Each method was then made self-consistent at that one structure and spin, from HSE06's orbitals. The contact term includes VASP's perturbative term for the core's polarisation at B, N and O, which VASP finds with a GGA's potential in every method. It leaves out the frozen core's polarisation at Mg. The calculation is scalar-relativistic, with no spin–orbit coupling, and so has no g shift and no orbital term. It has no vibrations either. Nuclear spins, moments and abundances are from EasySpin's table, after Stone (IAEA INDC(NDS)-0658 and 0650).", "lab_check": "For nuclei other than transition-metal guests' own, the method passed its check against 73 measured couplings of 45 centres: HSE06's median error in a coupling's size was 7%, with 65 within 30%. DD-PBE0's was 7%, r²SCAN's 10% and PBEsol's 19%. HSE06's median error in 16 measured quadrupole couplings' sizes was 8%, and 58 of 71 centres had the point group of their source's model. Signs weren't checked, and many of the measured values were read from abstracts or from others' tables. Another 8 measured centres have no finished calculation.", "known_error": "In tests in HSE06 on a few centres, the largest coupling of the atom with the most spin changed by up to 7% in a cell twice as large (5 centres, in SiC, AlN, Si₃N₄ and HfO₂), by up to 3% with a higher cutoff and finer grids (9 centres), and by under 1% when relaxed further (10). In the first two of those tests, weaker couplings changed by up to 11% and 6%. All of those were at the Γ point. For five more centres in smaller cells of InGaZnO₄, In₂O₃ and ZnO, three of them at a mean-value point, the higher cutoff and finer grids changed none by over 4%. In narrower gaps the spin reaches further, and the errors are larger: for Se⁺ in Si, in PBEsol, 512 sites on a mesh changed the nearest Si's coupling by about 20%, and a weaker one by over a factor of two. Each PAW file was tested on a few small radicals or free ions, against all-electron X2C in PySCF in the same functional, with the coupling's operator by our own code. Each isotope below has VASP's error in a for the worst test with s-like spin, and for the worst with pure p or d spin, whose a comes from polarisation alone, where there was such a test. Those errors are percentages of the all-electron HSE06 value, and a positive one lies on the side away from zero. With p or d spin, much of r²SCAN's and PBEsol's difference from HSE06 in a is this error in the core's treatment, so b and the atoms' spins compare the functionals more fairly. The field gradients weren't tested in that way. Quadrupole couplings of B, Zn, Ga, Ge and In may be somewhat off. Searching 61 defects again, with three times the random moves, found a lower state at 7 of their 183 stable charges (4%).", "definitions": "Couplings are for H = S·A·I, with the state's whole spin S, and include the sign of the isotope's magnetic moment. The isotropic part a is the contact term. The axial part b is half of the dipolar principal value of largest size, so an axial tensor has a + 2b along its axis and a − b across it. At g = 2, 28.0 MHz splits a line by 1 mT. Vzz is the electric field gradient's principal value of largest size, and η is |Vxx − Vyy|/|Vzz|. In the methods other than HSE06, b and Vzz are from the principal values whose axes lie nearest to HSE06's. An atom's spin is the net spin, in electrons, of all the space that is nearer to it than to any other atom, so a vacancy's is shared among its neighbours. The parts by angular momentum are those within its PAW sphere, which misses much of a diffuse orbital and can take in some of a neighbour's. Places are in Å from the defect's middle. They and the axes are in the Cartesian frame of the primitive cell below. A small v is a vacancy.", "structure_in_HSE06": {"in_words": "One O lies 0.40 Å from a 3-fold site of N, with 2 B at 1.40 to 1.41 Å and 1 Mg at 2.01 Å. One Mg lies between the sites, with 3 N at 1.92 to 2.29 Å, 1 O at 2.01 Å and 1 B at 2.39 Å. A 3-fold site of B is empty, 1.67 Å from the O and 1.10 Å from the Mg. Those two atoms are 2.01 Å apart.", "atoms_as_element_x_y_z_spin": ["O 0.89 -0.50 -0.59 0.04", "Mg -0.34 0.20 0.83 0.17", "B 2.04 0.29 -0.44 0.01", "B 0.78 -1.89 -0.44 0.01", "N -1.89 -0.49 -0.06 0.00", "N -0.51 1.90 -0.03 0.00", "B 0.72 -0.44 2.88 0.41"]}, "spin_on_all_atoms_by_element": {"HSE06": {"B": 0.61, "Mg": 0.17, "N": 0.18, "O": 0.04}, "DD-PBE0": {"B": 0.61, "Mg": 0.17, "N": 0.18, "O": 0.04}, "r²SCAN": {"B": 0.63, "Mg": 0.16, "N": 0.17, "O": 0.04}, "PBEsol": {"B": 0.62, "Mg": 0.15, "N": 0.19, "O": 0.04}}, "isotopes": {"²⁵Mg": {"I": "5/2", "γ/2π_MHz/T": -2.608, "Q_barn": 0.199, "natural_abundance_percent": 10.0, "tests_on_radicals": {"with s-like spin": {"all_electron_a_in_HSE06_MHz": -177, "VASP's_error_percent": {"HSE06": 0, "r²SCAN": -6, "PBEsol": 0}}, "VASP's_error_in_b_in_HSE06_percent": 1}}, "¹⁷O": {"I": "5/2", "γ/2π_MHz/T": -5.774, "Q_barn": -0.0256, "natural_abundance_percent": 0.038, "tests_on_radicals": {"with s-like spin": {"all_electron_a_in_HSE06_MHz": -275, "VASP's_error_percent": {"HSE06": 3, "r²SCAN": 15, "PBEsol": 6}}, "with pure p spin": {"all_electron_a_in_HSE06_MHz": -58.8, "VASP's_error_percent": {"HSE06": 5, "r²SCAN": 69, "PBEsol": 19}}, "VASP's_error_in_b_in_HSE06_percent": 2}}, "¹¹B": {"I": "3/2", "γ/2π_MHz/T": 13.663, "Q_barn": 0.04059, "natural_abundance_percent": 80.1, "tests_on_radicals": {"with s-like spin": {"all_electron_a_in_HSE06_MHz": 375, "VASP's_error_percent": {"HSE06": 1, "r²SCAN": 2, "PBEsol": 4}}, "with pure p spin": {"all_electron_a_in_HSE06_MHz": -22.0, "VASP's_error_percent": {"HSE06": 99, "r²SCAN": -81, "PBEsol": 5}}, "VASP's_error_in_b_in_HSE06_percent": 2}}, "¹⁴N": {"I": "1", "γ/2π_MHz/T": 3.078, "Q_barn": 0.02044, "natural_abundance_percent": 99.632, "tests_on_radicals": {"with s-like spin": {"all_electron_a_in_HSE06_MHz": 127, "VASP's_error_percent": {"HSE06": 2, "r²SCAN": 13, "PBEsol": 5}}, "with pure p spin": {"all_electron_a_in_HSE06_MHz": 26.2, "VASP's_error_percent": {"HSE06": 6, "r²SCAN": 67, "PBEsol": 22}}, "VASP's_error_in_b_in_HSE06_percent": 3}}}, "about_the_shells": "No symmetry was imposed on the runs. The approximate point group has those of the crystal's operations that keep the nearby atoms within 0.07 Å (0.2 Å in a flexible network, if its bonds match), and the main spins and their couplings within 15%, in HSE06 or on a mesh if one was run. Spins and tensors are averaged over it, since the supercell and its k-point often have less symmetry than the defect. Where they split like nuclei by more than that, the group found is too low. A shell is the nuclei of one element that lie about as far from the defect's middle and whose principal values match within about 5% of the largest, by symmetry or by chance. Its values are their mean, and its place, neighbours and axis are those of one of them. Only the defect's own atoms, those with the most spin and the most strongly coupled are given, and none that lies nearly as close to the defect's image in the next cell. The values are for one frozen structure, whose spin can be gathered on fewer atoms than ESR finds. A real centre that hops or tunnels between like distortions shows their average, and one on another of the host's sites may differ.", "approximate_point_group": "Cs", "shells": [{"nucleus": "²⁵Mg", "count": 1, "role": "the defect's own", "place_Å": "-0.34 0.20 0.83", "from_the_nearest_atom_with_the_most_spin_Å": 2.39, "neighbours": "3 N at 1.92 to 2.29 Å and 1 O at 2.01 Å", "spin_on_each_atom": {"HSE06": 0.167, "DD-PBE0": 0.168, "r²SCAN": 0.161, "PBEsol": 0.153}, "spin_in_its_sphere_in_HSE06": {"s": 0.021, "p": 0.023, "d": 0.006}, "isotropic_a_MHz": {"HSE06": -49.9, "DD-PBE0": -50.2, "r²SCAN": -46.6, "PBEsol": -47.4}, "axial_b_MHz": {"HSE06": -3.99, "DD-PBE0": -4.0, "r²SCAN": -4.02, "PBEsol": -3.57}, "principal_values_in_HSE06_MHz": [-57.9, -45.9, -45.9], "axis_of_b_in_HSE06": "0.70 -0.41 0.58", "quadrupole_coupling_eQVzz/h_MHz": {"HSE06": 15.8, "DD-PBE0": 15.8, "r²SCAN": 15.8, "PBEsol": 15.1}, "η_in_HSE06": 0.51}, {"nucleus": "¹⁷O", "count": 1, "role": "the defect's own", "place_Å": "0.89 -0.50 -0.59", "from_the_nearest_atom_with_the_most_spin_Å": 3.48, "neighbours": "2 B at 1.40 to 1.41 Å and 1 Mg at 2.01 Å", "spin_on_each_atom": {"HSE06": 0.036, "DD-PBE0": 0.036, "r²SCAN": 0.036, "PBEsol": 0.035}, "spin_in_its_sphere_in_HSE06": {"s": 0.003, "p": 0.018}, "isotropic_a_MHz": {"HSE06": -28.9, "DD-PBE0": -29.0, "r²SCAN": -30.1, "PBEsol": -29.5}, "core's_part_of_a_in_HSE06_MHz": 2.86, "axial_b_MHz": {"HSE06": -4.35, "DD-PBE0": -4.39, "r²SCAN": -4.57, "PBEsol": -3.95}, "principal_values_in_HSE06_MHz": [-37.6, -24.6, -24.6], "axis_of_b_in_HSE06": "-0.03 0.02 1.00", "quadrupole_coupling_eQVzz/h_MHz": {"HSE06": -5.93, "DD-PBE0": -5.95, "r²SCAN": -5.79, "PBEsol": -5.56}, "η_in_HSE06": 0.7}, {"nucleus": "¹¹B", "count": 1, "role": "the one with the most spin in HSE06", "place_Å": "0.72 -0.44 2.88", "neighbours": "3 N at 1.48 to 1.51 Å", "spin_on_each_atom": {"HSE06": 0.409, "DD-PBE0": 0.411, "r²SCAN": 0.412, "PBEsol": 0.363}, "spin_in_its_sphere_in_HSE06": {"s": 0.023, "p": 0.183}, "isotropic_a_MHz": {"HSE06": 79.6, "DD-PBE0": 79.8, "r²SCAN": 106, "PBEsol": 64.7}, "core's_part_of_a_in_HSE06_MHz": -33.2, "axial_b_MHz": {"HSE06": 26.1, "DD-PBE0": 26.1, "r²SCAN": 26.9, "PBEsol": 23.2}, "principal_values_in_HSE06_MHz": [132, 53.6, 53.4], "axis_of_b_in_HSE06": "0.02 -0.01 1.00", "quadrupole_coupling_eQVzz/h_MHz": {"HSE06": 0.96, "DD-PBE0": 0.97, "r²SCAN": 0.91, "PBEsol": 0.99}, "η_in_HSE06": 0.6}, {"nucleus": "¹⁴N", "count": 1, "place_Å": "-0.57 0.31 3.11", "from_the_nearest_atom_with_the_most_spin_Å": 1.51, "neighbours": "3 B at 1.44 to 1.51 Å and 1 Mg at 2.29 Å", "spin_on_each_atom": {"HSE06": 0.046, "DD-PBE0": 0.047, "r²SCAN": 0.043, "PBEsol": 0.043}, "spin_in_its_sphere_in_HSE06": {"s": 0.006, "p": 0.017}, "isotropic_a_MHz": {"HSE06": 19.0, "DD-PBE0": 19.1, "r²SCAN": 21.0, "PBEsol": 16.7}, "core's_part_of_a_in_HSE06_MHz": -1.09, "axial_b_MHz": {"HSE06": 2.04, "DD-PBE0": 2.06, "r²SCAN": 2.02, "PBEsol": 1.74}, "principal_values_in_HSE06_MHz": [23.0, 17.0, 16.8], "axis_of_b_in_HSE06": "-0.44 0.26 0.86", "quadrupole_coupling_eQVzz/h_MHz": {"HSE06": -0.56, "DD-PBE0": -0.56, "r²SCAN": -0.57, "PBEsol": -0.56}, "η_in_HSE06": 0.97}, {"nucleus": "¹⁴N", "count": 2, "place_Å": "0.71 -1.90 3.13", "from_the_nearest_atom_with_the_most_spin_Å": 1.48, "neighbours": "3 B at 1.43 to 1.48 Å", "spin_on_each_atom": {"HSE06": 0.045, "DD-PBE0": 0.046, "r²SCAN": 0.043, "PBEsol": 0.043}, "spin_in_its_sphere_in_HSE06": {"s": 0.003, "p": 0.015}, "isotropic_a_MHz": {"HSE06": 10.5, "DD-PBE0": 10.6, "r²SCAN": 12.9, "PBEsol": 9.14}, "core's_part_of_a_in_HSE06_MHz": -1.19, "axial_b_MHz": {"HSE06": 1.9, "DD-PBE0": 1.92, "r²SCAN": 1.96, "PBEsol": 1.7}, "principal_values_in_HSE06_MHz": [14.3, 8.74, 8.51], "axis_of_b_in_HSE06": "0.03 -0.31 0.95", "quadrupole_coupling_eQVzz/h_MHz": {"HSE06": -0.52, "DD-PBE0": -0.52, "r²SCAN": -0.51, "PBEsol": -0.48}, "η_in_HSE06": 0.69}, {"nucleus": "¹⁴N", "count": 2, "place_Å": "-0.51 -2.56 -0.35", "from_the_nearest_atom_with_the_most_spin_Å": 4.05, "neighbours": "3 B at 1.45 to 1.50 Å", "spin_on_each_atom": {"HSE06": 0.003, "DD-PBE0": 0.003, "r²SCAN": 0.003, "PBEsol": 0.003}, "spin_in_its_sphere_in_HSE06": {"p": 0.001}, "isotropic_a_MHz": {"HSE06": 1.21, "DD-PBE0": 1.21, "r²SCAN": 1.31, "PBEsol": 1.44}, "core's_part_of_a_in_HSE06_MHz": -0.04, "axial_b_MHz": {"HSE06": 0.18, "DD-PBE0": 0.18, "r²SCAN": 0.2, "PBEsol": 0.17}, "principal_values_in_HSE06_MHz": [1.57, 1.04, 1.02], "axis_of_b_in_HSE06": "0.43 0.66 0.62", "quadrupole_coupling_eQVzz/h_MHz": {"HSE06": 0.49, "DD-PBE0": 0.5, "r²SCAN": 0.47, "PBEsol": 0.37}, "η_in_HSE06": 0.56}, {"nucleus": "¹⁴N", "count": 2, "place_Å": "-1.89 -0.49 -0.06", "from_the_nearest_atom_with_the_most_spin_Å": 3.93, "neighbours": "2 B at 1.38 to 1.39 Å and 1 Mg at 1.92 Å", "spin_on_each_atom": {"HSE06": 0.002, "DD-PBE0": 0.002, "r²SCAN": 0.002, "PBEsol": 0.002}, "spin_in_its_sphere_in_HSE06": {"p": 0.001}, "isotropic_a_MHz": {"HSE06": 0.99, "DD-PBE0": 1.0, "r²SCAN": 0.95, "PBEsol": 1.0}, "core's_part_of_a_in_HSE06_MHz": -0.06, "axial_b_MHz": {"HSE06": 0.2, "DD-PBE0": 0.2, "r²SCAN": 0.2, "PBEsol": 0.19}, "principal_values_in_HSE06_MHz": [1.4, 0.8, 0.78], "axis_of_b_in_HSE06": "0.83 0.01 0.56", "quadrupole_coupling_eQVzz/h_MHz": {"HSE06": -3.0, "DD-PBE0": -3.01, "r²SCAN": -3.05, "PBEsol": -2.91}, "η_in_HSE06": 0.44}, {"nucleus": "¹⁴N", "count": 2, "place_Å": "2.01 -2.60 -0.36", "from_the_nearest_atom_with_the_most_spin_Å": 4.11, "neighbours": "3 B at 1.43 to 1.45 Å", "spin_on_each_atom": {"HSE06": 0.001, "DD-PBE0": 0.002, "r²SCAN": 0.001, "PBEsol": 0.002}, "isotropic_a_MHz": {"HSE06": 0.65, "DD-PBE0": 0.66, "r²SCAN": 0.69, "PBEsol": 0.82}, "core's_part_of_a_in_HSE06_MHz": -0.01, "axial_b_MHz": {"HSE06": 0.13, "DD-PBE0": 0.13, "r²SCAN": 0.13, "PBEsol": 0.12}, "principal_values_in_HSE06_MHz": [0.92, 0.52, 0.52], "axis_of_b_in_HSE06": "-0.41 0.68 0.61", "quadrupole_coupling_eQVzz/h_MHz": {"HSE06": 0.2, "DD-PBE0": 0.21, "r²SCAN": 0.19, "PBEsol": 0.24}, "η_in_HSE06": 0.44}], "agreement_between_methods": {"about": "Each is against HSE06. The overlap is 1 − Σ|s − s′|/Σ(|s| + |s′|) over all atoms, and is 1 where their spins are the same. The counts and the mean are over the shells above that have a principal value of 5 MHz or more in HSE06, and the mean is of the changes' sizes, in the principal value whose axis lies nearest to that of HSE06's largest. DD-PBE0 has nearly HSE06's share of exact exchange in this host, so their agreement is little test.", "DD-PBE0": {"overlap_of_the_atoms'_spins": 1.0, "shells_with_the_same_sign_of_a": "5 of 5", "same_strongest_shell": true, "mean_change_in_the_largest_principal_value_percent": 1}, "r²SCAN": {"overlap_of_the_atoms'_spins": 0.98, "shells_with_the_same_sign_of_a": "5 of 5", "same_strongest_shell": true, "mean_change_in_the_largest_principal_value_percent": 11}, "PBEsol": {"overlap_of_the_atoms'_spins": 0.93, "shells_with_the_same_sign_of_a": "5 of 5", "same_strongest_shell": true, "mean_change_in_the_largest_principal_value_percent": 9}}, "host_crystal": {"space_group": "P6_3/mmc", "primitive_cell_Å": ["2.5040 0.0000 0.0000", "-1.2520 2.1685 0.0000", "0.0000 0.0000 6.6610"], "supercell_matrix": [[-2, 3, -1], [-2, 3, 1], [5, 3, -1]], "nearest_image_Å": 12.8}, "run_times": ["a rough start in PBEsol or PBEsol+U, an HSE06 relaxation, and the couplings in HSE06 and then in the three other methods, in VASP (168 atoms): 1,560 s on 16 vCPUs (Intel Xeon)."]}